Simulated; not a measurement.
{"formula": "CoNi5Pt2", "space_group": "C2/m", "property": "magnetic ground state among collinear orders", "method": {"name": "r²SCAN", "program": "dft", "known_error": "On metals of V to Ni other than oxides and halides in our tests, it told rightly whether a magnet has a net moment or is an antiferromagnet in 82 of 96, made strong magnets' net moments 14% too large on average, and gave moments to 13 of 22 that have no magnetic order. Its competing phases and elements may have used any of our builds. Put on one zero, their energies agreed within 0.13 meV per atom in nine of ten, but about one magnetic run in fifty ended in another state."}, "notes": ["The moments are spins alone, and a site's is that within a sphere whose radius is about 0.4 of its atom's shortest bond.", "A label such as Ni1 counts that element's sites, in the structure's order.", "The values with spin–orbit coupling rest on a further run, with no atom moved and the spins started along c. All the others leave it out.", "Moments that are too large can reverse the polarisation's sign, as they do in iron.", "r²SCAN puts the magnetic metals Cr, Fe and Co too low in energy beside many of their compounds, so one that has been made can seem unstable, most of all where that element is among its competing phases.", "In our tests r²SCAN made most magnetic metals' net moments too large, a few by over half. A weak moment can be several times too large, and even a large one may not be real."], "caution": "Some of these results are doubtful; see the notes after them.", "structure": {"cell": {"a": 8.129, "b": 3.602, "c": 13.137, "beta": 97.17}, "sites": [["Co", "4i", 0.0912, 0, 0.2182], ["Ni", "4i", 0.0299, 0, 0.4086], ["Ni", "4i", 0.1517, 0, 0.0311], ["Ni", "4i", 0.3504, 0, 0.4702], ["Ni", "4i", 0.4097, 0, 0.2811], ["Ni", "4i", 0.4703, 0, 0.089], ["Pt", "4i", 0.2173, 0, 0.8471], ["Pt", "4i", 0.2826, 0, 0.6519]], "relaxed_in": "r²SCAN", "starting_structure": "a calculated one from the Alexandria database"}, "values": {"magnetic_order": "ferromagnetic", "kind_of_order_is_decided_in_this_method": true, "net_moment_μB_per_formula_unit": 6.64, "magnetisation_T": 0.81, "site_moments_μB": {"Co": 2.07, "Ni1": 0.9, "Ni2": 0.86, "Ni3": 0.84, "Ni4": 0.84, "Ni5": 0.87, "Pt1": 0.39, "Pt2": 0.39}, "spin_polarisation_at_fermi_level_percent": -73, "with_spin_orbit": {"sizes_of_spin_moments_μB": {"Co": 2.07, "Ni": 0.86, "Pt": 0.4}, "net_spin_moment_μB_per_formula_unit": 6.69}, "without_it_on_the_same_k_points": {"sizes_of_spin_moments_μB": {"Co": 2.09, "Ni": 0.88, "Pt": 0.4}, "net_spin_moment_μB_per_formula_unit": 6.8}, "list_of_orders": [{"order": "parallel spins", "energy_meV_per_magnetic_atom": 0}, {"order": "spins opposed in none of the Ni5–Ni5 pairs at 2.45 Å, all of the Ni3–Ni3 pairs at 2.46 Å, all of the Ni1–Ni1 pairs at 2.51 Å and none of the Ni1–Ni4 pairs at 2.57 Å", "energy_meV_per_magnetic_atom": 30}, {"order": "spins opposed in all of the Ni5–Ni5 pairs at 2.45 Å, none of the Ni3–Ni3 pairs at 2.46 Å, none of the Ni1–Ni1 pairs at 2.51 Å and none of the Ni1–Ni4 pairs at 2.57 Å", "energy_meV_per_magnetic_atom": 35}]}, "ground_state": {"method": "r²SCAN", "program": "dft", "energy_above_hull_meV_per_atom": 25}, "notes_on_the_results": {"notes": ["By their coarse meshes of k-points, the list's energies can be several meV off.", "The polarisation is averaged over about 0.1 eV, and is negative since it favours the minority spin.", "This is the lowest state found from 49 collinear starts. The list's distances and energies, per Co or Ni atom, are from rougher runs with fewer k-points, on the structure relaxed from parallel spins. With the two compared states relaxed and with the full k-points, the best other state lies 29 meV per Co or Ni atom higher. The list leaves out further states, from +50 up."]}}